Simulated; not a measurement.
{"formula": "YbFe4Ge2", "space_group": "P4_2/mnm", "property": "plasma frequency and Fermi velocity", "method": {"name": "r²SCAN", "program": "The DFT code and BoltzTraP2 26.3.1", "known_error": "In our tests on 28 metals, its plasma frequencies missed the measured ones by 13% in the median and were mostly too high, most of all in the magnets Fe and FeSn, at 1.7 and 2.6 times the measured."}, "notes": ["BoltzTraP2 interpolated the bands from 660 irreducible k-points. The sums over the Fermi surface are at 300 K, without spin–orbit coupling. The plasma frequency is Drude's, unscreened. All electrons are taken to have one mean free path λ, which isn't calculated. Correlations that make electrons heavier are left out.", "These are the figures of the magnetic order that is given, and can change much with that order.", "The remaining notes are on the crystal's structure and ground state.", "A real form can lie above another if it is made at high pressure or temperature. DFT can also misrank two forms, as r²SCAN puts rutile above anatase, and hcp Co above bcc.", "r²SCAN binds trivalent Yb too weakly, by about 0.6 eV for each Yb atom beyond its usual error, and divalent YbCl₂ by 0.4, in our tests against measurement. It also puts Yb's filled 4f levels too high, which narrows the gap of a compound of divalent Yb or closes it. r²SCAN puts the magnetic metals Cr, Fe and Co too low in energy beside many of their compounds, so one that has been made can seem unstable, most of all where that element is among its competing phases.", "r²SCAN can give a metal moments that are too large, or that the real one lacks, and can choose the wrong order."], "caution": "The crystal's structure or ground state is in some doubt; see the notes after the results.", "values": {"plasma_frequency_eV": 3.51, "rms_fermi_velocity_1e5_m_per_s": 3.31, "resistivity_times_mean_free_path_1e-16_ohm_m2": 15.6, "lowest_plasma_frequency_eV": 3.28, "highest_plasma_frequency_eV": 3.92, "resistivity_times_mean_free_path_along_best_axis_1e-16_ohm_m2": 11.8, "resistivity_times_mean_free_path_along_worst_axis_1e-16_ohm_m2": 18.7, "spin_polarisation_of_current_percent": 47}, "structure": {"cell": {"a": 7.865, "c": 3.43}, "sites": [["Yb", "2a", 0, 0, 0], ["Fe", "8i", 0.1533, 0.5719, 0], ["Ge", "4f", 0.2841, 0.2841, 0]], "relaxed_in": "r²SCAN", "starting_structure": "a measured one from the Crystallography Open Database"}, "ground_state": {"method": "r²SCAN", "program": "dft", "energy_above_hull_meV_per_atom": 75, "magnetic_order": "ferromagnetic"}, "notes_on_the_results": {"notes": ["The plasma frequency is 3.28 eV in the ab plane and 3.92 along c, with a root mean square of 3.51.", "The resistivity times λ is 18.7 × 10⁻¹⁶ Ω m² in the ab plane and 11.8 along c, with a harmonic mean of 15.6.", "The mean plasma frequency is 3.01 eV for the majority spin and 1.80 eV for the minority spin, which add in squares. In these sums the two spins have 0.20 and 0.46 states per eV and atom, with root-mean-square velocities of 5.18 and 2.03 × 10⁵ m/s. With one relaxation time, the current's spin polarisation is 47%, in favour of the majority spin.", "The remaining notes are on the crystal's structure and ground state.", "The crystal's relaxation moved far from the starting structure.", "Its cell's c ends 12% shorter than in the measured structure from which it began, which is beyond the usual error.", "Another structure of this formula, one built by analogy with a form of ErFe₄Ge₂, in space group Pnnm, lies 24 meV per atom below the crystal.", "Spin–orbit coupling takes the ground state's density of states at the Fermi level from 0.70 to 1.07 per eV per atom. So large a change may come from a sharp peak, and is then unreliable."]}, "run_times": {"this_property": ["r²SCAN single point with band energies, 9 runs (14 atoms, 448 k-points, spin-polarised): from 24 s (bands at 48 k-points) to 71 s (bands at 268 k-points) on 16 vCPUs, summing to 7.1 min.", "BoltzTraP2, band interpolation and Boltzmann transport, 4 runs (14 atoms): from 11 s (44 bands, 110 irreducible k-points) to 26 s (44 bands, 660 irreducible k-points) on 4 vCPUs (AMD EPYC), summing to 72 s.", "Together these used 2.0 vCPU-hours."]}}